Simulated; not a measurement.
{"formula": "C12H18Cl4N2", "space_group": "P-1", "property": "electric field gradients and quadrupole couplings", "method": {"name": "r²SCAN+rVV10", "program": "dft", "known_error": "In our tests on 74 crystals, 83 quadrupole couplings of various elements lay typically 10% from the measured ones, and within 25% four times in five, though small ones can be far off."}, "notes": ["The gradients are for atoms at rest. Vzz is the tensor's principal value of largest size. A coupling is the size of eQVzz/h, for the isotope's tabulated quadrupole moment Q (Stone, IAEA, INDC(NDS)-0833, 2021). A site's number counts its element's sites in the structure's order.", "Our tests had no ²H, and no ¹⁴N in a molecule. Where water or a CH₃, NH₃ or NH₄ group turns, a measured coupling is an average, and can be far smaller.", "The remaining notes are on the crystal's structure and ground state.", "In a crystal of molecules, the gap in r²SCAN+rVV10 was typically 35 to 45% narrower than by G₀W₀ in our tests."], "caution": "Some of these results are doubtful; see the notes after them.", "values": {"sites": {"C1": {"Vzz_1e21_V_per_m2": 2.68, "asymmetry": 0.43}, "C2": {"Vzz_1e21_V_per_m2": 2.18, "asymmetry": 0.39}, "C3": {"Vzz_1e21_V_per_m2": 1.96, "asymmetry": 0.76}, "C4": {"Vzz_1e21_V_per_m2": 2.89, "asymmetry": 0.17}, "C5": {"Vzz_1e21_V_per_m2": 3.08, "asymmetry": 0.09}, "C6": {"Vzz_1e21_V_per_m2": 1.93, "asymmetry": 0.65}, "C7": {"Vzz_1e21_V_per_m2": 2.85, "asymmetry": 0.21}, "C8": {"Vzz_1e21_V_per_m2": 2.78, "asymmetry": 0.19}, "C9": {"Vzz_1e21_V_per_m2": 3.04, "asymmetry": 0.11}, "C10": {"Vzz_1e21_V_per_m2": 3.58, "asymmetry": 0.14}, "C11": {"Vzz_1e21_V_per_m2": 3.7, "asymmetry": 0.22}, "C12": {"Vzz_1e21_V_per_m2": -4.35, "asymmetry": 0.03}, "H1": {"Vzz_1e21_V_per_m2": 2.5, "asymmetry": 0.05, "isotope": "2H", "quadrupole_coupling_size_MHz": 0.173, "highest_NQR_line_MHz": 0.132}, "H2": {"Vzz_1e21_V_per_m2": 2.68, "asymmetry": 0.05, "isotope": "2H", "quadrupole_coupling_size_MHz": 0.185, "highest_NQR_line_MHz": 0.141}, "H3": {"Vzz_1e21_V_per_m2": 2.66, "asymmetry": 0.05, "isotope": "2H", "quadrupole_coupling_size_MHz": 0.184, "highest_NQR_line_MHz": 0.14}, "H4": {"Vzz_1e21_V_per_m2": 2.5, "asymmetry": 0.06, "isotope": "2H", "quadrupole_coupling_size_MHz": 0.173, "highest_NQR_line_MHz": 0.132}, "H5": {"Vzz_1e21_V_per_m2": 2.88, "asymmetry": 0.06, "isotope": "2H", "quadrupole_coupling_size_MHz": 0.199, "highest_NQR_line_MHz": 0.152}, "H6": {"Vzz_1e21_V_per_m2": 2.68, "asymmetry": 0.05, "isotope": "2H", "quadrupole_coupling_size_MHz": 0.185, "highest_NQR_line_MHz": 0.141}, "H7": {"Vzz_1e21_V_per_m2": 2.45, "asymmetry": 0.03, "isotope": "2H", "quadrupole_coupling_size_MHz": 0.169, "highest_NQR_line_MHz": 0.128}, "H8": {"Vzz_1e21_V_per_m2": 2.89, "asymmetry": 0.06, "isotope": "2H", "quadrupole_coupling_size_MHz": 0.2, "highest_NQR_line_MHz": 0.153}, "H9": {"Vzz_1e21_V_per_m2": 2.51, "asymmetry": 0.06, "isotope": "2H", "quadrupole_coupling_size_MHz": 0.174, "highest_NQR_line_MHz": 0.133}, "H10": {"Vzz_1e21_V_per_m2": 2.74, "asymmetry": 0.05, "isotope": "2H", "quadrupole_coupling_size_MHz": 0.19, "highest_NQR_line_MHz": 0.144}, "H11": {"Vzz_1e21_V_per_m2": 2.86, "asymmetry": 0.07, "isotope": "2H", "quadrupole_coupling_size_MHz": 0.198, "highest_NQR_line_MHz": 0.152}, "H12": {"Vzz_1e21_V_per_m2": 2.9, "asymmetry": 0.06, "isotope": "2H", "quadrupole_coupling_size_MHz": 0.201, "highest_NQR_line_MHz": 0.154}, "H13": {"Vzz_1e21_V_per_m2": 2.65, "asymmetry": 0.08, "isotope": "2H", "quadrupole_coupling_size_MHz": 0.183, "highest_NQR_line_MHz": 0.141}, "H14": {"Vzz_1e21_V_per_m2": 2.49, "asymmetry": 0.02, "isotope": "2H", "quadrupole_coupling_size_MHz": 0.172, "highest_NQR_line_MHz": 0.13}, "H15": {"Vzz_1e21_V_per_m2": 2.9, "asymmetry": 0.06, "isotope": "2H", "quadrupole_coupling_size_MHz": 0.2, "highest_NQR_line_MHz": 0.153}, "H16": {"Vzz_1e21_V_per_m2": 2.39, "asymmetry": 0.04, "isotope": "2H", "quadrupole_coupling_size_MHz": 0.165, "highest_NQR_line_MHz": 0.125}, "H17": {"Vzz_1e21_V_per_m2": 2.7, "asymmetry": 0.06, "isotope": "2H", "quadrupole_coupling_size_MHz": 0.187, "highest_NQR_line_MHz": 0.143}, "H18": {"Vzz_1e21_V_per_m2": 2.7, "asymmetry": 0.08, "isotope": "2H", "quadrupole_coupling_size_MHz": 0.187, "highest_NQR_line_MHz": 0.144}, "N1": {"Vzz_1e21_V_per_m2": -10.9, "asymmetry": 0.01, "isotope": "14N", "quadrupole_coupling_size_MHz": 5.39, "highest_NQR_line_MHz": 4.05}, "N2": {"Vzz_1e21_V_per_m2": -2.25, "asymmetry": 0.9, "isotope": "14N", "quadrupole_coupling_size_MHz": 1.11, "highest_NQR_line_MHz": 1.08}, "Cl1": {"Vzz_1e21_V_per_m2": 3.52, "asymmetry": 0.58, "Vzz_axis": "at 19° to the line to its nearest atom, an H", "isotope": "35Cl", "quadrupole_coupling_size_MHz": 6.95, "highest_NQR_line_MHz": 3.66}, "Cl2": {"Vzz_1e21_V_per_m2": 37.5, "asymmetry": 0.01, "Vzz_axis": "towards a neighbouring C", "isotope": "35Cl", "quadrupole_coupling_size_MHz": 74.0, "highest_NQR_line_MHz": 37.0}, "Cl3": {"Vzz_1e21_V_per_m2": 38.2, "asymmetry": 0.02, "Vzz_axis": "towards a neighbouring C", "isotope": "35Cl", "quadrupole_coupling_size_MHz": 75.5, "highest_NQR_line_MHz": 37.8}, "Cl4": {"Vzz_1e21_V_per_m2": 38.0, "asymmetry": 0.02, "Vzz_axis": "towards a neighbouring C", "isotope": "35Cl", "quadrupole_coupling_size_MHz": 75.0, "highest_NQR_line_MHz": 37.5}}}, "structure": {"cell": {"a": 5.525, "b": 9.182, "c": 15.05, "alpha": 101.17, "beta": 89.37, "gamma": 95.58}, "sites": [["C", "2i", -0.0041, 0.3525, 0.3683], ["C", "2i", 0.0513, 0.4185, 0.2857], ["C", "2i", 0.0731, 0.5516, 0.8605], ["C", "2i", 0.098, 0.7648, 0.4752], ["C", "2i", 0.1066, 0.2009, 0.4735], ["C", "2i", 0.1708, 0.7855, 0.8158], ["C", "2i", 0.1523, 0.2591, 0.3956], ["C", "2i", 0.2103, 0.6147, 0.5802], ["C", "2i", 0.2572, 0.6729, 0.5025], ["C", "2i", 0.2727, 0.5861, 0.9316], ["C", "2i", 0.3739, 0.8274, 0.8851], ["C", "2i", 0.4445, 0.1463, 0.7389], ["H", "2i", -0.0022, 0.1705, 0.1544], ["H", "2i", 0.0469, 0.4311, 0.837], ["H", "2i", 0.0682, 0.5404, 0.3042], ["H", "2i", 0.0986, 0.4116, 0.1084], ["H", "2i", 0.134, 0.8103, 0.4144], ["H", "2i", 0.2171, 0.8385, 0.7581], ["H", "2i", 0.1673, 0.7889, 0.9973], ["H", "2i", 0.2298, 0.1282, 0.4937], ["H", "2i", 0.2296, 0.3863, 0.2587], ["H", "2i", 0.2226, 0.5371, 0.9903], ["H", "2i", 0.3123, 0.2321, 0.3556], ["H", "2i", 0.3337, 0.5424, 0.6012], ["H", "2i", 0.3919, 0.9472, 0.9115], ["H", "2i", 0.3064, 0.1245, 0.788], ["H", "2i", 0.4181, 0.6467, 0.4631], ["H", "2i", 0.4709, 0.7732, 1.0062], ["H", "2i", 0.4418, 0.5448, 0.9037], ["H", "2i", 0.5464, 0.7927, 0.8566], ["N", "2i", 0.1376, 0.6242, 0.7844], ["N", "2i", 0.3203, 0.7506, 0.9626], ["Cl", "2i", 0.179, 0.1965, 0.9429], ["Cl", "2i", 0.2693, 0.8635, 0.2104], ["Cl", "2i", 0.3955, 0.0126, 0.6379], ["Cl", "2i", 0.4179, 0.3288, 0.7205]], "relaxed_in": "r²SCAN+rVV10", "starting_structure": "a measured one from the Crystallography Open Database"}, "ground_state": {"method": "r²SCAN+rVV10", "program": "dft", "energy_above_hull_meV_per_atom": 198, "magnetic_order": "none"}, "notes_on_the_results": {"notes": ["By Löwdin's projections, Cl2's p orbital along the axis of Vzz holds 1.24 electrons, and the two across it 1.95 each on average; Cl3's p orbital along the axis of Vzz holds 1.23 electrons, and the two across it 1.94 each on average; Cl4's p orbital along the axis of Vzz holds 1.24 electrons, and the two across it 1.94 each on average. These counts move charge from anions to cations, so they compare only between sites with like neighbours, and to about 0.03 electron. In our tests such counts followed large changes of a gradient, but not always those of about 10%.", "Where the asymmetry is near 1, Vzz's sign and axis say little.", "The remaining notes are on the crystal's structure and ground state.", "Its volume ends 7% smaller than in the measured structure from which it began. The calculation leaves out thermal and zero-point expansion."]}, "run_times": {"this_property": ["r²SCAN+rVV10 single point with electric field gradients (72 atoms, 60 k-points): 69 s on 16 vCPUs (Intel Xeon).", "r²SCAN+rVV10 single point (72 atoms, 60 k-points): 68 s on 16 vCPUs (Intel Xeon).", "Together these used 37 vCPU-minutes."]}}